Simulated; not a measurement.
{"formula": "Rb3U3SnSe8", "space_group": "R-3m", "property": "Bader charges", "method": {"name": "r²SCAN+rVV10, with Bader's analysis of the density", "program": "our DFT code", "known_error": "In our tests on over 100 crystals, our DFT code's and VASP's mean charges of an element differed by 0.01 e in the median, and by about 0.3 e at most, in perchlorates, where our DFT code's match a calculation with all the electrons."}, "notes": ["Sites are numbered by element in the order of the structure's list, and are given only where an element's atoms differ by 0.05 e or more.", "A Bader charge is not an oxidation state: in a salt it's usually smaller, and in an alloy it also counts how the atoms share the space.", "Our own script averages the atoms' charges, and gives any maximum of the density on a bond between two like atoms of a non-metal or metalloid to those atoms.", "Electrons between the atoms, as in an electride, count as an atom's unless the density has a maximum there.", "The values leave out spin–orbit coupling.", "The remaining notes are on the crystal's structure and ground state.", "A partly filled 5f shell has several states in r²SCAN, and a calculation can end in one that is up to 0.1 eV per atom above the lowest, with another gap and another ranking of the magnetic orders.", "The ground state's moments on uranium are the spins alone, without the orbital moments that spin–orbit coupling brings. The real moments on uranium, and their order, may be quite different, or they may vanish.", "r²SCAN puts the filled 5f levels of uranium too high and the empty ones too low, which can close a gap, and then makes its magnetic order unreliable.", "r²SCAN+rVV10 can give a metal moments that are too large, or that the real one lacks, and can choose the wrong order."], "caution": "The crystal's structure or ground state is in some doubt; see the notes after the results.", "structure": {"cell": {"a": 8.525, "c": 23.581}, "sites": [["Rb", "9d", 0.5, 0, 0.5], ["U", "9e", 0.5, 0, 0], ["Sn", "3a", 0, 0, 0], ["Se", "6c", 0, 0, 0.267], ["Se", "18h", 0.1593, 0.8407, 0.6013]], "relaxed_in": "r²SCAN+rVV10", "starting_structure": "a calculated one from the Alexandria database"}, "values": {"mean_charges_e": {"Rb": 0.8, "U": 1.93, "Sn": 0.93, "Se": -1.14}, "charges_of_unlike_sites_e": {"Se1": -1.22, "Se2": -1.11}, "mean_basin_volumes_Å3": {"Rb": 29.5, "U": 21.7, "Sn": 24.0, "Se": 38.2}}, "ground_state": {"method": "r²SCAN+rVV10", "program": "our DFT code", "energy_above_hull_meV_per_atom": 5, "magnetic_order": "ferromagnetic", "kind_of_order_is_decided_in_this_method": false}, "notes_on_the_results": {"notes": ["The basins leave out 2% of the cell, where the density is under 0.001 electrons per bohr³.", "The remaining notes are on the crystal's structure and ground state.", "The magnetic order is undecided, since the lowest states are too close to rank with confidence."]}, "run_times": {"this_property": ["Our DFT code, r²SCAN+rVV10 single point with Bader charges (15 atoms, 6×6×6 k-mesh, spin-polarised): 2.9 min on 16 vCPUs (Intel Xeon)."]}}